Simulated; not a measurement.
{"formula": "SrCa2PdPt6B2", "space_group": "R-3m", "property": "Bader charges", "method": {"name": "r²SCAN, with Bader's analysis of the density", "program": "our DFT code", "known_error": "In our tests on over 100 crystals, our DFT code's and VASP's mean charges of an element differed by 0.01 e in the median, and by about 0.3 e at most, in perchlorates, where our DFT code's match a calculation with all the electrons."}, "notes": ["A Bader charge is not an oxidation state: in a salt it's usually smaller, and in an alloy it also counts how the atoms share the space.", "Our own script averages the atoms' charges, and gives any maximum of the density on a bond between two like atoms of a non-metal or metalloid to those atoms.", "Electrons between the atoms, as in an electride, count as an atom's unless the density has a maximum there.", "The values leave out spin–orbit coupling."], "values": {"mean_charges_e": {"Sr": 1.4, "Ca": 1.41, "Pd": -0.5, "Pt": -0.73, "B": 0.32}, "mean_basin_volumes_Å3": {"Sr": 15.5, "Ca": 13.6, "Pd": 20.7, "Pt": 20.9, "B": 6.5}}, "structure": {"cell": {"a": 5.544, "c": 22.733}, "sites": [["Sr", "3a", 0, 0, 0], ["Ca", "6c", 0, 0, 0.1449], ["Pd", "3b", 0, 0, 0.5], ["Pt", "18h", 0.1662, 0.8338, 0.3998], ["B", "6c", 0, 0, 0.3319]], "relaxed_in": "r²SCAN", "starting_structure": "a calculated one from the Open Quantum Materials Database"}, "ground_state": {"method": "r²SCAN", "program": "our DFT code", "energy_above_hull_meV_per_atom": 15, "magnetic_order": "none"}, "run_times": {"this_property": ["Our DFT code, r²SCAN single point with Bader charges (12 atoms, 500 k-points): 41 s on 4 vCPUs (AMD EPYC)."]}}